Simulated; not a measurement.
{"formula": "BaLa4Se5", "space_group": "C2/m", "property": "Bader charges", "method": {"name": "r²SCAN+rVV10, with Bader's analysis of the density", "program": "our DFT code", "known_error": "In our tests on over 100 crystals, our DFT code's and VASP's mean charges of an element differed by 0.01 e in the median, and by about 0.3 e at most, in perchlorates, where our DFT code's match a calculation with all the electrons."}, "notes": ["Sites are numbered by element in the order of the structure's list, and are given only where an element's atoms differ by 0.05 e or more.", "A Bader charge is not an oxidation state: in a salt it's usually smaller, and in an alloy it also counts how the atoms share the space.", "Our own script averages the atoms' charges, and gives any maximum of the density on a bond between two like atoms of a non-metal or metalloid to those atoms.", "Electrons between the atoms, as in an electride, count as an atom's unless the density has a maximum there."], "structure": {"cell": {"a": 14.492, "b": 4.352, "c": 10.692, "beta": 119.53}, "sites": [["Ba", "2a", 0, 0, 0], ["La", "4i", 0.1996, 0, 0.7899], ["La", "4i", 0.4037, 0, 0.5992], ["Se", "2c", 0, 0, 0.5], ["Se", "4i", 0.202, 0, 0.3101], ["Se", "4i", 0.3902, 0, 0.1031]], "relaxed_in": "r²SCAN+rVV10", "starting_structure": "a calculated one from the Alexandria database"}, "values": {"mean_charges_e": {"Ba": 1.27, "La": 1.57, "Se": -1.51}, "charges_of_unlike_sites_e": {"Se1": -1.58, "Se2": -1.51, "Se3": -1.47}, "mean_basin_volumes_Å3": {"Ba": 26.6, "La": 23.9, "Se": 34.2}}, "ground_state": {"method": "r²SCAN+rVV10", "program": "our DFT code", "energy_above_hull_meV_per_atom": 27, "magnetic_order": "none"}, "run_times": {"this_property": ["Our DFT code, r²SCAN+rVV10 single point with Bader charges (10 atoms, 300 k-points): 24 s on 16 vCPUs (AMD EPYC)."]}}